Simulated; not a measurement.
{"formula": "YMg3", "space_group": "Pm-3m", "property": "orbital make-up of the electronic states", "method": {"name": "r²SCAN, with Löwdin's projections of the states", "program": "our DFT code", "known_error": "In our tests on 61 crystals, our DFT code and VASP agreed within 0.05 eV on a centre and 1 point on a share nine times in ten, but another choice of orbitals often changes a share by 10 to 60% of itself, and typically moves a centre by 0.1 eV, or by 0.3 for an early metal's d and 0.7 for a metal's p."}, "notes": ["Our DFT code projects the states on free atoms' orbitals, made orthogonal by Löwdin's method, and our own script averages over energy, so counts and shares are approximate.", "A shell's centre is the mean energy of the middle 80% of its filled states, over all its element's atoms, and its marks are the means around their 10% and 90% points. Its count includes its share of the bonds, so a formally empty shell has one too.", "Energies are from the Fermi level, and states are counted down to −17 eV. A shell may have gaps between its marks, so its centre is a mean and needn't be a level. Weight in a distant band can pull a mark far out, and the centre too.", "Densities of states are of both spins, and are converged to about 5%, except beside narrow peaks and in dips. Those at the Fermi level are averaged over about 0.1 eV, so beside a steep edge they take in its tail.", "The rest of the states lies in shells that aren't named, such as most elements' outer s, or in no orbital, as between the atoms. Most metals' empty p shells aren't projected on, so their neighbours' counts and shares take in part of that weight.", "The d shell of Y is wide enough to take in part of the neighbours' states, so its weight in the filled states and at the Fermi level can be too high."], "caution": "The crystal's structure or ground state is in some doubt; see the notes after the results.", "structure": {"cell": {"a": 4.666}, "sites": [["Y", "1a", 0, 0, 0], ["Mg", "3c", 0, 0.5, 0.5]], "relaxed_in": "r²SCAN", "starting_structure": "a calculated one from the Alexandria database"}, "values": {"filled_shells": {"Y 4d": {"electrons_per_atom": 2.9, "centre_eV": -0.96, "lower_mark_eV": -2.8, "upper_mark_eV": -0.1}}, "states_at_the_fermi_level_per_eV_per_atom": 0.94, "mean_states_per_eV_per_atom_in_ranges_from_the_fermi_level": {"−1.5 to 0 eV": 0.66, "−0.3 to 0 eV": 0.95, "0 to 0.3 eV": 0.48, "0 to 1.5 eV": 0.5}, "shares_at_the_fermi_level_percent": {"Y 4d": 68, "the rest": 32}, "states_at_the_fermi_level_per_eV_per_atom_of_its_element": {"Y 4d": 2.56}}, "ground_state": {"method": "r²SCAN", "program": "our DFT code", "energy_above_hull_meV_per_atom": 27, "magnetic_order": "antiferromagnetic"}, "notes_on_the_results": {"notes": ["Within 1.5 eV of the Fermi level the density of states, per eV and atom and averaged over about 0.1 eV, is highest (0.98) at −0.05 eV. It stays above half of that from −0.88 to +0.13 eV. Within 1.5 eV of the Fermi level it is lowest (0.28) at +0.30 eV.", "The remaining notes are on the crystal's structure and ground state.", "The crystal lies 27 meV per atom above another structure of this formula, one from the Materials Project in space group Fm-3m.", "Only some starts reach its moments, and DFT often gives such a metal moments that the real one lacks, so this one's may not be real."]}, "run_times": {"this_property": ["Our DFT code, r²SCAN single point with density of states (8 atoms, 7×7×7 k-mesh, 12×12×12 k-mesh for the density of states, spin-polarised): 13 s on 16 vCPUs (AMD EPYC)."]}}